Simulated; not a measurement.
{"series": "O K edges: perfect cells of amorphous In–Ga–Zn oxides with In:Zn = 3:1", "what_changes": "Ga's share of the cations, and the rate of cooling where the members' names differ in it", "about": "These values are gathered from the members' own records, and the series may have further members that aren't given here. A pair of members is compared in the methods that have both. The methods disagree on it if two put it in opposite orders, each by more than any stated margin, and it's otherwise too close to tell if one is within that margin. Signs are counted likewise. A percentage is null where the mean size is within the margin. Agreement between methods doesn't show that they're right.", "quantities": [{"quantity": "the mean over a film of the edge of an O drawn at random, in eV", "methods_and_checks": ["Plane-wave PAW DFT in VASP 6.6.1, with the potentials In_d, Ga_d_GW, Zn, O and H, at 450 eV, in a periodic amorphous cell of about 72 metal atoms, made self-consistent at the one k-point (¼, ¼, ¼). Each run begins with a rough one in PBEsol, which in a charged cell gives a BRMIX warning, as it starts from neutral atoms. Every run is a single point at a structure that r²SCAN relaxed in our DFT code, in a cell that a learned potential had quenched. The O K edge is the absorption of X-rays by one O's 1s electron, in the dipole approximation, as the mean of three polarisations. The cell is made self-consistent, without spin, with a whole 1s electron or half of one taken from that O and from the cell, in the meta-GGA r²SCAN or LAK. With that density held, the empty levels are found at four special k-points. A line's energy is its level, plus the cost in total energy of the whole hole in the same functional, plus one constant for each method, which puts crystalline ZnO's highest peak at 537.6 eV, the median of seven published spectra, which span 1.1 eV. Lines are Gaussians, 1 eV wide at half height, and there are no vibrations or excitations of a second electron. Everything is for 528 to 548 eV. The edge is where the cross-section first reaches 0.25 Mb, the mean energy is weighted by it, and a peak is a maximum that stands out by 3% of the highest. An initial-state shift is the depth of r²SCAN's 1s level with no hole, less the mean in the perfect cell. The O were drawn at random. In, Ga and Zn count as bonded to O within 2.65, 2.35 and 2.5 Å, and to H within 2.45, 2.2 and 2.25, and H to O within 1.3. At three sites in r²SCAN with a whole hole, a 3×3×3 mesh in place of the four k-points changed the cross-section by 1% on average, and moved the edge and peaks by at most 0.1 eV, though a faint peak can come or go. No larger cell was tried, and no second code has repeated a spectrum. Six measured peaks of crystalline β-Ga₂O₃, In₂O₃ and Mg(OH)₂ were compared with our nearest ones. On the scale that we had fixed beforehand, from the highest peaks of ZnO and MgO, r²SCAN's with a whole hole were 1.0 eV off on average, or 30% of the peaks' spacing, which misses our bar of 15%. That matched different peaks of MgO, so after seeing the spectra we set the scale here on ZnO alone. On it the miss is 0.5 eV (15%) with a whole hole in either functional, which is no fresh test. Half a hole does as well on the oxides, but gives no separate first peak in the hydroxide. The heights weren't checked, and we found no measured spectrum of a film like these or of a defect. The methods share their atoms, so they can agree on a difference that is only the sample's scatter."], "members": [{"member": "In:Ga:Zn = 3:1:1, cooled at 10 K/ps", "note": "Over 64 values, with a standard error of about 0.05.", "r²SCAN, whole hole": 531.82, "r²SCAN, half a hole": 531.72, "LAK, whole hole": 531.79}, {"member": "In:Ga:Zn = 3:2:1, cooled at 10 K/ps", "note": "Over 64 values, with a standard error of about 0.06.", "r²SCAN, whole hole": 531.95, "r²SCAN, half a hole": 531.88, "LAK, whole hole": 531.91}], "agreement": {"margin": 0.08, "all methods": {"on_each_member's_sign": {"agree": 2, "disagree": 0}, "on_each_pair's_order": {"agree": 1, "disagree": 0}}, "r²SCAN, half a hole against r²SCAN, whole hole": {"on_each_member's_sign": {"agree": 2, "disagree": 0}, "on_each_pair's_order": {"agree": 1, "disagree": 0}, "mean_difference": -0.085, "mean_absolute_difference_as_percent_of_the_mean_size": 0.0, "mean_absolute_difference_in_changes_between_members_as_percent_of_their_mean_size": 23.1}, "LAK, whole hole against r²SCAN, whole hole": {"on_each_member's_sign": {"agree": 2, "disagree": 0}, "on_each_pair's_order": {"agree": 1, "disagree": 0}, "mean_difference": -0.035, "mean_absolute_difference_as_percent_of_the_mean_size": 0.0, "mean_absolute_difference_in_changes_between_members_as_percent_of_their_mean_size": 7.7}}}, {"quantity": "the mean over a film of the mean energy of an O drawn at random, in eV", "methods_and_checks": ["Plane-wave PAW DFT in VASP 6.6.1, with the potentials In_d, Ga_d_GW, Zn, O and H, at 450 eV, in a periodic amorphous cell of about 72 metal atoms, made self-consistent at the one k-point (¼, ¼, ¼). Each run begins with a rough one in PBEsol, which in a charged cell gives a BRMIX warning, as it starts from neutral atoms. Every run is a single point at a structure that r²SCAN relaxed in our DFT code, in a cell that a learned potential had quenched. The O K edge is the absorption of X-rays by one O's 1s electron, in the dipole approximation, as the mean of three polarisations. The cell is made self-consistent, without spin, with a whole 1s electron or half of one taken from that O and from the cell, in the meta-GGA r²SCAN or LAK. With that density held, the empty levels are found at four special k-points. A line's energy is its level, plus the cost in total energy of the whole hole in the same functional, plus one constant for each method, which puts crystalline ZnO's highest peak at 537.6 eV, the median of seven published spectra, which span 1.1 eV. Lines are Gaussians, 1 eV wide at half height, and there are no vibrations or excitations of a second electron. Everything is for 528 to 548 eV. The edge is where the cross-section first reaches 0.25 Mb, the mean energy is weighted by it, and a peak is a maximum that stands out by 3% of the highest. An initial-state shift is the depth of r²SCAN's 1s level with no hole, less the mean in the perfect cell. The O were drawn at random. In, Ga and Zn count as bonded to O within 2.65, 2.35 and 2.5 Å, and to H within 2.45, 2.2 and 2.25, and H to O within 1.3. At three sites in r²SCAN with a whole hole, a 3×3×3 mesh in place of the four k-points changed the cross-section by 1% on average, and moved the edge and peaks by at most 0.1 eV, though a faint peak can come or go. No larger cell was tried, and no second code has repeated a spectrum. Six measured peaks of crystalline β-Ga₂O₃, In₂O₃ and Mg(OH)₂ were compared with our nearest ones. On the scale that we had fixed beforehand, from the highest peaks of ZnO and MgO, r²SCAN's with a whole hole were 1.0 eV off on average, or 30% of the peaks' spacing, which misses our bar of 15%. That matched different peaks of MgO, so after seeing the spectra we set the scale here on ZnO alone. On it the miss is 0.5 eV (15%) with a whole hole in either functional, which is no fresh test. Half a hole does as well on the oxides, but gives no separate first peak in the hydroxide. The heights weren't checked, and we found no measured spectrum of a film like these or of a defect. The methods share their atoms, so they can agree on a difference that is only the sample's scatter."], "members": [{"member": "In:Ga:Zn = 3:1:1, cooled at 10 K/ps", "note": "Over 64 values, with a standard error of about 0.03.", "r²SCAN, whole hole": 538.4, "r²SCAN, half a hole": 538.61, "LAK, whole hole": 538.38}, {"member": "In:Ga:Zn = 3:2:1, cooled at 10 K/ps", "note": "Over 64 values, with a standard error of about 0.03.", "r²SCAN, whole hole": 538.5, "r²SCAN, half a hole": 538.76, "LAK, whole hole": 538.48}], "agreement": {"margin": 0.05, "all methods": {"on_each_member's_sign": {"agree": 2, "disagree": 0}, "on_each_pair's_order": {"agree": 1, "disagree": 0}}, "r²SCAN, half a hole against r²SCAN, whole hole": {"on_each_member's_sign": {"agree": 2, "disagree": 0}, "on_each_pair's_order": {"agree": 1, "disagree": 0}, "mean_difference": 0.235, "mean_absolute_difference_as_percent_of_the_mean_size": 0.0, "mean_absolute_difference_in_changes_between_members_as_percent_of_their_mean_size": 50.0}, "LAK, whole hole against r²SCAN, whole hole": {"on_each_member's_sign": {"agree": 2, "disagree": 0}, "on_each_pair's_order": {"agree": 1, "disagree": 0}, "mean_difference": -0.02, "mean_absolute_difference_as_percent_of_the_mean_size": 0.0, "mean_absolute_difference_in_changes_between_members_as_percent_of_their_mean_size": 0.0}}}]}